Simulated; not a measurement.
{"formula": "CsTlMoCl6", "space_group": "P312", "property": "Bader charges", "method": {"name": "r²SCAN+U+rVV10 (U = 2.7 eV on Mo), with Bader's analysis of the density", "program": "our DFT code", "known_error": "In our tests on over 100 crystals, our DFT code's and VASP's mean charges of an element differed by 0.01 e in the median, and by about 0.3 e at most, in perchlorates, where our DFT code's match a calculation with all the electrons."}, "notes": ["A Bader charge is not an oxidation state: in a salt it's usually smaller, and in an alloy it also counts how the atoms share the space.", "Our own script averages the atoms' charges, and gives any maximum of the density on a bond between two like atoms of a non-metal or metalloid to those atoms.", "The values leave out spin–orbit coupling.", "The remaining notes are on the crystal's structure and ground state.", "r²SCAN+U+rVV10 can choose the wrong magnetic order, or give one to a crystal that really has none."], "caution": "The crystal's structure or ground state is in some doubt; see the notes after the results.", "structure": {"cell": {"a": 7.532, "c": 6.469}, "sites": [["Cs", "1a", 0, 0, 0], ["Tl", "1d", "1/3", "2/3", 0.5], ["Mo", "1f", "2/3", "1/3", 0.5], ["Cl", "6l", 0.4109, 0.0708, 0.7163]], "relaxed_in": "r²SCAN+U+rVV10 (U = 2.7 eV on Mo)", "starting_structure": "a calculated one from the Alexandria database"}, "values": {"mean_charges_e": {"Cs": 0.9, "Tl": 0.78, "Mo": 2.01, "Cl": -0.61}, "mean_basin_volumes_Å3": {"Cs": 38.9, "Tl": 32.5, "Mo": 12.5, "Cl": 33.2}}, "ground_state": {"method": "r²SCAN+U+rVV10", "program": "our DFT code", "energy_above_hull_meV_per_atom": 115, "magnetic_order": "antiferromagnetic", "kind_of_order_is_decided_in_this_method": false}, "notes_on_the_results": {"notes": ["The basins leave out 11% of the cell, where the density is under 0.001 electrons per bohr³.", "The remaining notes are on the crystal's structure and ground state.", "The magnetic order is undecided, since the lowest states are too close to rank with confidence.", "The gap depends on the order: in r²SCAN+U+rVV10 and on the same k-points, another state, with a net moment of 2.0 μB per formula unit, has a gap that is 0.14 eV narrower.", "The gap in r²SCAN+U+rVV10 may be too narrow, but a U on Mo or W can also open a gap in a crystal that is really a metal."]}, "run_times": {"this_property": ["Our DFT code, r²SCAN+U+rVV10 single point with Bader charges (18 atoms, 75 k-points, spin-polarised): 36 s on 16 vCPUs (Intel Xeon)."]}}